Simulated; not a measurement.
{"film": "organosilicate glass (SiCOH) with two methyl groups to three Si", "guest": "Cd", "method": "Plane-wave PAW DFT in our DFT code, at Γ, in fixed periodic cells with one added atom of the guest. Many starts were proposed by a learned potential, and r²SCAN found every structure here, with a cutoff of 330 eV, coarse grids and a held total spin. Energies are single points at those structures, with a free spin and the program's search for lower electronic states, in r²SCAN, r²SCAN+rVV10 and PBEsol at 570 eV, and in HSE06 and DD-PBE0 at 510 eV. (The cutoffs are smooth, and the program's warnings quote their upper ends, 10% higher.) Another method may prefer another site, spin or path than r²SCAN's. DD-PBE0 is PBE0 with 1/ε∞ of exact exchange, here 0.48. A full shell with a wide gap was tested for a magnetic state only in r²SCAN. There is no spin–orbit coupling, and no thermal or zero-point term. A cell's highest filled and lowest empty Kohn–Sham levels are given where they lie at the guest, shifted for its images, which can put them outside the gap.", "cells": "The film is modelled by 5 periodic cells, with no surface, which were chosen from 12 for a low energy and a wide gap. Each was built from chosen groups, with no dangling bond, by Wooten, Winer and Weaire's bond switching on our own rough springs, at a chosen 1.45 g/cm³, so its chemistry is assumed, and a deposited film has more defects. The learned potential PET-MAD-S 1.6 then relaxed each, with or without a brief anneal, and kept whichever of 50 or more local disturbances lowered it, and r²SCAN+rVV10 relaxed it to zero stress. This record uses 4 of them.", "check_against_measurements": "We found no measured energy of solution or charge level to check these against. Ten ions' bonds in silica, two silicate glasses and As₂Se₃ were a mean of 3.7% from those in X-ray absorption, and mostly too long, which missed our mark of 3%. The measured ions have compensating charges nearby, which these lack, and six are in a glass of another composition.", "known_errors": "Cells scatter by a median 0.14 eV, and in 10 trials another seed's first search moved the stablest energy by a mean of 0.15 eV (each about 6% of a typical one), and at worst by 0.65 eV. In cells four times as large, 9 energies at charge +1 moved by a mean of 0.02 eV (about 1%), 16 at +2 by 0.10 eV (2%), and 10 at higher charges by 0.25 eV (5%), and at worst by 0.53 eV. About a tenth of charged sites have a potential that is centred away from the guest, and can be further off. VASP's r²SCAN, at the same structures, differed from 21 energies of solution by a mean of 0.04 eV (1.5%). A search twice as hard found a site over 0.1 eV lower for 16 of 81 charges, and ended that much higher for 3. Real films have rarer and deeper sites, and other defects, than a few small cells do, and their density may differ.", "film_alone": {"atoms_in_a_cell": {"Si": 27, "C": 18, "O": 45, "H": 54}, "density_g_per_cm3": 1.6, "r²SCAN_permittivity_at_Γ_as_a_median_of_three_cells": {"static": 3.08, "optical": 2.09}, "gap_at_Γ_eV": {"r²SCAN": 6.3, "r²SCAN+rVV10": 6.16, "PBEsol": 5.66, "HSE06": 7.13, "DD-PBE0": 9.95}}, "definitions": "An energy of solution is that of moving one atom from its own crystal (hcp Cd, relaxed in each semilocal method on a dense mesh), or from the vacuum, to the lowest site found in a cell. Any electrons go to or from the middle of that method's gap. A real contact sets another Fermi level, and each eV higher adds the charge × 1 eV, so a negative energy needn't mean that the metal dissolves. A charge is the whole cell's, and needn't be the guest's oxidation state. Its images are corrected by Kumagai and Oba's scheme. Charges from 0 to +2 were tried. A learned potential relaxed over 100 starts in a cell, in its voids and its bonds, and at each charge r²SCAN relaxed the lowest few and some others. The guest replaces no atom, so a slow reaction with the film could end lower. A charge has values only if r²SCAN leaves no loose electron, hole or spin in the film in at least half of the cells, though the film's own bonds may take up or give a pair of electrons. A level under 0 or over the gap lies in a band. Two of the film's atoms count as bonded up to 0.33 Å over their covalent radii's sum, unless both are Si, Ge, B or P and they share two or more N, O or C neighbours. A bond is listed as broken or made only if their distance also changes by over 0.5 Å, and a metal's contacts with metals, Si or Ge aren't listed.", "stablest_charge_at_mid-gap": {"r²SCAN": "0", "r²SCAN+rVV10": "0", "PBEsol": "0", "HSE06": "0", "DD-PBE0": "0"}, "its_mean_energy_of_solution_eV": {"from_its_crystal": {"r²SCAN": 1.03, "r²SCAN+rVV10": 1.03, "PBEsol": 1.17}, "from_the_free_atom": {"r²SCAN": -0.04, "r²SCAN+rVV10": -0.3, "PBEsol": -0.02, "HSE06": 0.17, "DD-PBE0": 0.18}}, "mean_charge_levels_over_the_valence_edge_eV": {"r²SCAN": {"+2/+1": 1.7, "+1/0": 2.11}, "r²SCAN+rVV10": {"+2/+1": 1.73, "+1/0": 2.17}, "PBEsol": {"+2/+1": 1.52, "+1/0": 1.69}, "HSE06": {"+2/+1": 2.33, "+1/0": 2.64}, "DD-PBE0": {"+2/+1": 4.17, "+1/0": 4.54}}, "methods_agree_on": {"the_stablest_charge": true, "the_sign_from_its_crystal": true, "the_sign_from_the_free_atom": false}, "by_charge": {"0": {"mean_from_its_crystal_eV": {"r²SCAN": 1.03, "r²SCAN+rVV10": 1.03, "PBEsol": 1.17}, "mean_from_the_free_atom_eV": {"r²SCAN": -0.04, "r²SCAN+rVV10": -0.3, "PBEsol": -0.02, "HSE06": 0.17, "DD-PBE0": 0.18}, "r²SCAN_lowest_sites": {"cell 1": {"from_its_crystal_eV": 1.13, "film's_bonds_changed": "none", "neighbours_Å": "none (the nearest is H at 2.87)", "guest's_Bader_charge_e": 0.1, "cell's_moment_μB": 0, "highest_filled_level": {"over_the_film's_valence_edge_eV": 2.34, "share_on_the_guest": 0.66}, "atoms_within_3.6_Å_of_the_guest_xyz": "H -2.58 -0.57 -1.14; H 1.95 -1.86 1.04; H 1.50 -1.72 -1.84; H 0.95 0.94 2.71; H -2.36 0.18 2.03; O 0.56 3.16 0.39; H -2.39 -2.19 -0.46; H -0.53 2.59 -2.04; O 3.30 0.42 -0.35; C -3.09 -1.36 -0.59; H -3.34 -0.95 0.39"}, "cell 2": {"from_its_crystal_eV": 1.03, "film's_bonds_changed": "none", "neighbours_Å": "none (the nearest is O at 3.24)", "guest's_Bader_charge_e": 0.11, "cell's_moment_μB": 0, "highest_filled_level": {"over_the_film's_valence_edge_eV": 2.79, "share_on_the_guest": 0.74}, "atoms_within_3.6_Å_of_the_guest_xyz": "O 0.04 0.04 3.24; O -2.71 1.81 0.43; H 0.99 2.94 1.13; H -2.22 -1.88 -1.60; O -0.56 0.21 -3.31; H -0.70 -2.55 -2.16; O 3.06 -1.25 0.89; O 1.76 1.34 -2.80"}, "cell 3": {"from_its_crystal_eV": 0.98, "film's_bonds_changed": "none", "neighbours_Å": "none (the nearest is H at 3.02)", "guest's_Bader_charge_e": 0.09, "cell's_moment_μB": 0, "highest_filled_level": {"over_the_film's_valence_edge_eV": 2.02, "share_on_the_guest": 0.71}, "atoms_within_3.6_Å_of_the_guest_xyz": "H 1.86 -2.36 0.29; H -2.99 -0.57 0.18; H 1.86 2.38 1.16; O 0.05 3.13 -1.13; H 0.30 2.71 1.91; H 0.78 -2.68 -1.88; H 3.30 0.43 -0.73; H -1.06 -3.30 -0.11; H -2.80 -1.10 1.85; O -0.96 -0.61 -3.36; H 0.39 -1.87 3.01"}, "cell 4": {"from_its_crystal_eV": 0.96, "film's_bonds_changed": "none", "neighbours_Å": "none (the nearest is H at 3.26)", "guest's_Bader_charge_e": 0.07, "cell's_moment_μB": 0, "highest_filled_level": {"over_the_film's_valence_edge_eV": 1.68, "share_on_the_guest": 0.76}, "atoms_within_3.6_Å_of_the_guest_xyz": "H 3.16 0.29 0.76; H -3.05 1.05 -0.72; H -0.77 -3.02 1.10; H 0.22 -0.81 -3.31; H 0.27 1.36 3.13; H 2.95 0.39 -1.89; H -3.18 -0.36 1.55; H -1.52 -0.56 -3.17"}}}, "+1": {"mean_from_its_crystal_eV": {"r²SCAN": 2.07, "r²SCAN+rVV10": 1.94, "PBEsol": 2.32}, "mean_from_the_free_atom_eV": {"r²SCAN": 1.0, "r²SCAN+rVV10": 0.61, "PBEsol": 1.12, "HSE06": 1.1, "DD-PBE0": 0.62}, "r²SCAN_lowest_sites": {"cell 1": {"from_its_crystal_eV": 2.07, "charge_correction_in_that_eV": 0.5, "film's_bonds_changed": "none", "neighbours_Å": "O 2.48", "guest's_Bader_charge_e": 0.85, "cell's_moment_μB": 1.0, "guest's_Hirshfeld_moment_μB": 0.65, "highest_filled_level": {"over_the_film's_valence_edge_eV": 1.07, "share_on_the_guest": 0.57}, "lowest_empty_level": {"over_the_film's_valence_edge_eV": 2.22, "share_on_the_guest": 0.58}, "atoms_within_3.6_Å_of_the_guest_xyz": "O -1.51 -1.41 -1.37; H 1.86 0.28 1.89; H -0.16 1.32 2.38; O 0.95 -1.70 -1.95; O 2.56 0.11 -1.11; O 0.16 2.80 -0.40; O -2.20 1.81 -0.32; Si -0.54 -1.97 -2.58; H 0.80 1.47 -2.90; O -3.39 -0.46 0.15; H -0.95 1.71 -2.84; Si 2.49 -1.16 -2.17; Si -1.40 3.22 -0.15; C 2.49 -0.39 2.48; Si -2.98 -1.80 -0.68; O 0.18 -1.90 3.03"}, "cell 2": {"from_its_crystal_eV": 2.1, "charge_correction_in_that_eV": 0.48, "film's_bonds_changed": "none", "neighbours_Å": "O 2.44, O 2.56", "guest's_Bader_charge_e": 0.83, "cell's_moment_μB": 1.0, "guest's_Hirshfeld_moment_μB": 0.72, "highest_filled_level": {"over_the_film's_valence_edge_eV": 0.6, "share_on_the_guest": 0.65}, "lowest_empty_level": {"over_the_film's_valence_edge_eV": 1.91, "share_on_the_guest": 0.64}, "atoms_within_3.6_Å_of_the_guest_xyz": "O -0.78 -0.47 2.26; O 1.93 -1.67 0.05; H 0.00 2.57 0.24; H 2.52 0.43 1.62; O -2.09 1.65 1.75; C 0.70 2.99 0.96; H 0.55 2.53 1.94; O 0.27 -2.75 1.77; H 1.72 2.80 0.63; O 2.58 -0.41 -2.14; Si 1.38 -3.11 0.65; Si -0.09 -1.78 3.00; Si -2.02 0.46 2.84"}, "cell 3": {"from_its_crystal_eV": 2.11, "charge_correction_in_that_eV": 0.5, "film's_bonds_changed": "none", "neighbours_Å": "O 2.54, O 2.58", "guest's_Bader_charge_e": 0.84, "cell's_moment_μB": 1.0, "guest's_Hirshfeld_moment_μB": 0.67, "highest_filled_level": {"over_the_film's_valence_edge_eV": 1.0, "share_on_the_guest": 0.6}, "lowest_empty_level": {"over_the_film's_valence_edge_eV": 2.16, "share_on_the_guest": 0.6}, "atoms_within_3.6_Å_of_the_guest_xyz": "O -1.21 2.09 0.81; O 0.30 -1.50 2.07; H 0.50 1.17 -2.49; O -2.33 0.18 -1.56; O 2.33 1.79 -0.21; O -1.32 0.38 2.73; H 2.75 -1.06 1.09; O 0.93 -3.16 0.22; H -2.92 -0.92 1.35; Si -0.17 -0.58 3.33; C -0.29 1.26 -3.24; H -2.64 -2.27 0.23; Si -1.96 1.48 -2.51; Si -1.78 1.90 2.35; Si -1.14 3.31 -0.31; O 0.39 3.40 -0.81; O 2.99 -0.10 -1.86; Si 3.49 0.67 -0.51"}, "cell 4": {"from_its_crystal_eV": 2.0, "charge_correction_in_that_eV": 0.49, "film's_bonds_changed": "none", "neighbours_Å": "O 2.50, O 2.60", "guest's_Bader_charge_e": 0.85, "cell's_moment_μB": 1.0, "guest's_Hirshfeld_moment_μB": 0.67, "highest_filled_level": {"over_the_film's_valence_edge_eV": 0.99, "share_on_the_guest": 0.61}, "lowest_empty_level": {"over_the_film's_valence_edge_eV": 2.15, "share_on_the_guest": 0.61}, "atoms_within_3.6_Å_of_the_guest_xyz": "O 0.32 -0.60 -2.40; O -1.32 2.22 0.30; O 1.70 1.19 1.73; O -1.30 -2.34 -1.37; H -2.91 -0.38 0.79; H 2.78 -1.47 0.51; O 0.68 2.92 -1.12; O -1.04 -3.00 1.12; Si -0.59 -1.95 -2.78; Si -0.24 3.44 0.09; C -3.49 0.42 0.31; H -3.45 0.26 -0.77"}}}, "+2": {"mean_from_its_crystal_eV": {"r²SCAN": 3.52, "r²SCAN+rVV10": 3.29, "PBEsol": 3.63}, "mean_from_the_free_atom_eV": {"r²SCAN": 2.45, "r²SCAN+rVV10": 1.96, "PBEsol": 2.43, "HSE06": 2.34, "DD-PBE0": 1.42}, "r²SCAN_lowest_sites": {"cell 1": {"from_its_crystal_eV": 3.55, "charge_correction_in_that_eV": 2.01, "film's_bonds_changed": "none", "neighbours_Å": "O 2.25, O 2.26, H 2.29, O 2.37, O 2.42", "guest's_Bader_charge_e": 1.37, "cell's_moment_μB": 0, "lowest_empty_level": {"over_the_film's_valence_edge_eV": 2.12, "share_on_the_guest": 0.43}, "atoms_within_3.6_Å_of_the_guest_xyz": "O -0.44 -1.06 1.94; O -1.24 0.22 -1.88; H -0.43 2.21 0.41; O 1.79 -1.30 0.85; H 1.29 2.00 -0.30; O -0.35 -2.02 -1.27; C 0.66 2.33 0.55; H 1.02 1.97 1.52; Si 0.77 -2.20 1.81; Si -0.85 -1.23 -2.64; O -2.82 -0.52 1.16; Si -1.95 -0.64 2.52; Si -1.68 1.67 -2.55; O 0.19 -3.40 0.89; H 3.37 0.70 -0.88"}, "cell 2": {"from_its_crystal_eV": 3.36, "charge_correction_in_that_eV": 2.01, "film's_bonds_changed": "none", "neighbours_Å": "O 2.29, O 2.34, O 2.37, O 2.39, O 2.40, O 2.43, O 2.44", "guest's_Bader_charge_e": 1.42, "cell's_moment_μB": 0, "lowest_empty_level": {"over_the_film's_valence_edge_eV": 2.81, "share_on_the_guest": 0.41}, "atoms_within_3.6_Å_of_the_guest_xyz": "O -2.06 0.94 -0.32; O 1.37 1.08 -1.56; O -0.33 -0.59 -2.27; O 0.67 -2.24 0.50; O -0.50 1.87 1.42; O -0.92 -1.03 2.00; O 2.28 0.51 0.71; Si 0.40 -2.02 2.12; Si -2.14 1.77 1.12; Si 0.97 0.20 -2.89; Si 2.71 1.39 -0.63; O 1.62 -1.10 2.65; Si 2.40 0.29 2.35; Si -1.48 -1.78 -2.46; O -0.99 -2.93 -1.41; Si 0.45 -3.33 -0.75; Si -3.35 0.25 -1.14; O -2.82 -1.09 -1.86"}, "cell 3": {"from_its_crystal_eV": 3.72, "charge_correction_in_that_eV": 1.96, "film's_bonds_changed": "none", "neighbours_Å": "O 2.29, O 2.29, O 2.29, O 2.40, O 2.44", "guest's_Bader_charge_e": 1.42, "cell's_moment_μB": 0, "lowest_empty_level": {"over_the_film's_valence_edge_eV": 1.89, "share_on_the_guest": 0.47}, "atoms_within_3.6_Å_of_the_guest_xyz": "O -0.14 -1.73 1.49; O -0.85 0.59 -2.04; O 0.79 2.15 0.14; O 1.22 -0.74 -1.93; O -2.09 0.56 1.13; Si 0.62 0.53 -2.83; O -2.35 -1.78 0.12; Si -1.32 -2.77 0.86; Si -3.18 -0.39 0.30; O -0.58 0.15 3.22; O 1.46 1.82 -2.36; Si -1.66 1.21 2.61; Si 0.70 2.82 1.68; Si 0.05 -1.33 3.12; O -0.82 2.53 2.21; Si 1.34 2.99 -1.24; O -3.31 0.27 -1.16; H 1.95 1.00 2.76; Si -2.47 0.82 -2.44"}, "cell 4": {"from_its_crystal_eV": 3.46, "charge_correction_in_that_eV": 1.91, "film's_bonds_changed": "none", "neighbours_Å": "O 2.17, O 2.29, O 2.34, O 2.42, O 2.51, O 2.65", "guest's_Bader_charge_e": 1.42, "cell's_moment_μB": 0, "lowest_empty_level": {"over_the_film's_valence_edge_eV": 2.35, "share_on_the_guest": 0.43}, "atoms_within_3.6_Å_of_the_guest_xyz": "O -0.31 0.80 1.99; O 1.75 -0.73 -1.28; O -1.24 -1.93 -0.49; O -1.41 0.97 -1.71; O 1.41 -1.86 0.92; O 0.71 2.25 -1.21; H 2.35 1.53 0.67; O -2.08 -1.03 1.74; Si -0.16 1.72 -2.49; Si 2.56 -1.74 -0.23; Si -1.89 0.42 2.47; Si -1.85 -2.45 0.98; Si 1.21 -0.93 -2.85; O 0.61 0.52 -3.24; Si 0.92 1.72 2.72; C 2.46 1.48 1.75; O 0.06 -2.05 -2.76; Si -1.39 -2.36 -2.10; H -2.91 1.90 0.79; H 2.92 0.53 2.01"}}}}, "doubts": ["Some of these results are doubtful; see the notes after them."], "notes_on_the_results": {"doubts": ["No lower charge than the stablest was tried."]}, "run_times": ["the guest's starting places, by geometry alone, 4 runs: 20 to 21 s each on 4 vCPUs (Intel Xeon).", "relaxations with a learned potential, and not DFT, 24 runs (145 atoms): 7 to 36 s each on one shared H100.", "relaxations at each charge, in r²SCAN at the searches' cutoff, in our DFT code, 4 runs (145 atoms): 1,457 to 3,396 s each on 8 vCPUs (AMD EPYC 9755, Intel Xeon).", "single points in r²SCAN, then r²SCAN+rVV10, then PBEsol, with the search for lower states, in our DFT code, 16 runs (144 to 145 atoms): 49 to 564 s each on 8 vCPUs (AMD EPYC, Intel Xeon).", "single points in HSE06, then DD-PBE0, with the search for lower states, in our DFT code, 4 runs (144 atoms): 18 to 22 s each on one H200.", "single points in HSE06, then DD-PBE0, with the search for lower states, in our DFT code, 12 runs (145 atoms): 16 to 50 s each on one H100.", "relaxations of the film with the guest taken out, in r²SCAN at the searches' cutoff, in our DFT code, 4 runs (144 atoms): 223 to 662 s each on 4 vCPUs (AMD EPYC, Intel Xeon).", "the free atom in r²SCAN, in our DFT code (1 atoms): 21 s on 8 vCPUs (AMD EPYC).", "the free atom in r²SCAN+rVV10, in our DFT code (1 atoms): 33 s on 8 vCPUs (AMD EPYC).", "the free atom in PBEsol, in our DFT code (1 atoms): 8 s on 8 vCPUs (AMD EPYC).", "the free atom in HSE06, in our DFT code (1 atoms): 29 s on 8 vCPUs (AMD EPYC).", "the free atom in DD-PBE0, in our DFT code (1 atoms): 66 s on 8 vCPUs (AMD EPYC).", "the guest's own crystal, relaxed in r²SCAN, in our DFT code (2 atoms): 21 s on 8 vCPUs (AMD EPYC).", "the guest's own crystal, relaxed in r²SCAN+rVV10, in our DFT code (2 atoms): 26 s on 8 vCPUs (AMD EPYC).", "the guest's own crystal, relaxed in PBEsol, in our DFT code (2 atoms): 16 s on 8 vCPUs (AMD EPYC)."]}